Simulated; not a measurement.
{"formula": "Fe2PdPt6", "space_group": "C2/m", "property": "magnetocrystalline anisotropy and orbital moments", "method": {"name": "r²SCAN with spin–orbit coupling, in the projected form, by second variation, summed by tetrahedra", "program": "dft", "known_error": "On 20 ferromagnetic metals in our tests, given their measured structures and orders, it had the measured easy direction for 16 and the anisotropy constant within a factor of two for 10, but another order can reverse its sign. r²SCAN has no unique form for spins that can tilt. On 60 random magnets with small cells, in the DFT code but with smearing, older PAW data and coarser k-meshes, the spin–orbit part in its multicollinear form, which we trust less, differed from the projected form's by a median of 21%, and had the other sign for 6. In the projected form, second variation came within 10% of self-consistent runs for 56 of the 58 of those that had both."}, "notes": ["The anisotropy field is 2K/M, the magnetic hardness is √(K/μ₀M²), and the bound on the energy product is for a coercivity as large as that field.", "With so heavy an element, second variation can be a third off a self-consistent result.", "The anisotropy is for 0 K, and includes the dipolar energy. We haven't tested the orbital moments against measurements.", "An element's sites are numbered as they come in the structure.", "The remaining notes are on the crystal's structure and ground state.", "r²SCAN puts the magnetic metals Cr, Fe and Co too low in energy beside many of their compounds, so one that has been made can seem unstable, most of all where that element is among its competing phases.", "r²SCAN can give a metal moments that are too large, or that the real one lacks, and can choose the wrong order."], "values": {"anisotropy_constant_MJ_per_m3": 3.94, "anisotropy_energy_meV_per_magnetic_atom": 1.6, "easy_axis": "[1 0 −3]", "hard_axis": "[1 0 0.62]", "direction_is_clear_of_the_k_point_error": true, "anisotropy_field_T": 13, "magnetic_hardness_parameter": 2.83, "bound_on_the_energy_product_kJ_per_m3": 123, "spin_magnetisation_T": 0.79, "orbital_moments_μB": {"spins along [1 0 −3]": {"Fe": 0.08, "Pd": 0.001, "Pt1": 0.057, "Pt2": 0.067, "Pt3": 0.078}, "spins along b": {"Fe": 0.077, "Pd": -0.006, "Pt1": 0.079, "Pt2": 0.06, "Pt3": 0.078}}}, "structure": {"cell": {"a": 8.677, "b": 3.904, "c": 8.236, "beta": 108.35}, "sites": [["Fe", "4i", 0.3309, 0, 0.7788], ["Pd", "2a", 0, 0, 0], ["Pt", "4i", 0.0037, 0, 0.6718], ["Pt", "4i", 0.3304, 0, 0.4459], ["Pt", "4i", 0.3331, 0, 0.1088]], "relaxed_in": "r²SCAN", "starting_structure": "a calculated one from the Alexandria database"}, "ground_state": {"method": "r²SCAN", "program": "dft", "energy_above_hull_meV_per_atom": 37, "magnetic_order": "ferromagnetic"}, "notes_on_the_results": {"notes": ["Spin–orbit coupling is added to the collinear state by second variation. In r²SCAN the spin moments within atomic spheres are Fe 3.50, Pd 0.28, Pt1 0.33, Pt2 0.31, Pt3 0.33 μB. The magnetic atoms are taken to be those of Fe.", "The easiest direction is [1 0 −3]. Spins along b cost 1.63 meV per magnetic atom more, and along [1 0 0.62], the hardest, 1.70. The barrier between the first two is K = 3.94 MJ/m³, to within about 0.43 from the k-points and how they are summed.", "In meV per magnetic atom, the energy along b less that along [1 0 −3] is made of +1.28 from spin–orbit coupling in second variation with smearing, +0.35 from removing the smearing and −0.01 from the dipolar fields between the atoms (without a sample's shape). Half the change in each element's spin–orbit energy is Fe −0.22, Pd −0.04, Pt +1.02. That splits what two elements cause together equally between them, and would add up to the first part if second order were exact. Here the shares add up to +0.75, which is far from it, so they are at best a rough guide to which element causes the anisotropy.", "Orbital moments are means over a site's atoms, projected on orthogonalised (Löwdin) atomic orbitals, in second variation, and positive where parallel to the atom's spin.", "The dipolar part is summed over the spin density of the run without spin–orbit coupling. It leaves out each atom's field on itself, taking an atom to be all the points that lie nearest to it.", "In its projected form, r²SCAN sees the spin density only along the direction that is being tested, so a tilt of the spins away from that direction has no exchange field.", "The finest k-mesh has 8,100 points. The directions' energies are summed on it by tetrahedra, which have no smearing but converge more slowly with the k-mesh. The density, the spin and orbital moments and the elements' shares have a Gaussian smearing of 0.1 eV. The PAW data and the cutoff, of 627 eV, are the defaults of the DFT code."]}, "run_times": {"this_property": ["r²SCAN single point (9 atoms, 300 k-points, spin-polarised): 34 s on 8 vCPUs (Intel Xeon).", "NumPy and SciPy, dipolar sum over the spin density: 5 s on 8 vCPUs (Intel Xeon).", "r²SCAN single point with force-theorem magnetic anisotropy, continued from the converged state, 3 runs (9 atoms, 300 k-points, spin-polarised): from 91 s to 15 min (8,100-point k-mesh for the non-self-consistent bands) on 8 vCPUs (Intel Xeon), summing to 22 min.", "Together these used 3.0 vCPU-hours."]}}